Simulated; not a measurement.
{"formula": "SnBi3", "space_group": "Pmm2", "property": "optical response and colour of a metal", "method": {"name": "r²SCAN+rVV10", "program": "dft", "known_error": "In our tests on 21 metals, its reflectance near 633 nm missed the measured one by 4 percentage points in the median, but by 19 to 28 in copper, TiN and AuAl₂, and in an earlier test by 38 in VN."}, "notes": ["The spectrum is that of independent particles, without local fields or spin–orbit coupling. The free electrons' damping isn't calculated, but taken as 0.1 eV. The transitions between bands are smeared by 0.1 eV, and their lifetimes, which would smooth peaks and dips, are left out.", "A reflectance is a flat surface's at normal incidence, and the colour is that of its mirror reflection in daylight. They and ε are means over polarisations. The film is free-standing and has that mean ε, and the sunlight is AM1.5G. The sphere is far smaller than the wavelength, and a value for a range is a mean over photon energy.", "The lowest plasmon is taken as the first energy at which ε₁ rises through zero with an ε₂ under 2, or under 5 if that zero is sharp. The strongest peak of energy loss can lie far higher."], "caution": "The crystal's structure or ground state is in some doubt; see the notes after the results.", "structure": {"cell": {"a": 4.423, "b": 6.319, "c": 4.768}, "sites": [["Sn", "1a", 0, 0, 0], ["Bi", "1b", 0, 0.5, 0.072], ["Bi", "1c", 0.5, 0, 0.567], ["Bi", "1d", 0.5, 0.5, 0.5106]], "relaxed_in": "r²SCAN+rVV10", "starting_structure": "a calculated one from the Alexandria database"}, "values": {"unscreened_plasma_energy_of_free_electrons_eV": 6.21, "least_unscreened_plasma_energy_over_polarisations_eV": 4.28, "polarisation_of_plasmon_and_onset": "along b", "lowest_plasmon_eV": 4.95, "interband_onset_eV": null, "width_of_clear_window_above_plasmon_eV": 0.0, "reflectance_percent": {"450 nm": 83, "550 nm": 83, "633 nm": 83, "650 nm": 82}, "permittivity_at_633_nm": {"ε1": -30, "ε2": 26}, "interband_ε2": {"0.5 eV": 105, "0.75 eV": 90, "1 eV": 57, "1.25 eV": 61, "1.5 eV": 47, "2 eV": 24, "3 eV": 5.8, "5 eV": 2.5}, "plasmonic_quality_−ε1/ε2_at_633_nm": 1.2, "colour_CIELAB": {"L*": 93, "a*": 0, "b*": 0, "C*": 0}, "sunlight_absorbed_by_an_opaque_piece_percent": 18, "daylight_through_a_10_nm_film_percent": 15, "width_of_hyperbolic_range_eV": 0.0, "absorption_of_a_small_sphere_in_water_um2_per_um3": {"400 to 700 nm": 6.4, "700 to 1350 nm": 1.7}, "mean_interband_ε2_from_800_to_2500_nm": 70}, "ground_state": {"method": "r²SCAN+rVV10", "program": "dft", "energy_above_hull_meV_per_atom": 67, "magnetic_order": "none"}, "notes_on_the_results": {"notes": ["The free electrons' plasma energy is 6.21 eV (5.2 along a, 8.4 along b and 4.3 along c). The plasmon is given for light polarised along b, where the crystal conducts best. With the transitions between bands, the lowest plasmon lies at 4.95 eV, where that polarisation's ε₁ rises through zero and ε₂, with the free electrons' part, is 2.3. With such a loss a zero counts only if its width is under a fifth of its energy, and this one's width is 0.70 eV. By axis, the lowest plasmons are: 5.24 eV (a zero at 0.41 eV is too damped) along a, 4.95 eV along b and none under 8 eV (a zero at 0.45 eV is too damped) along c.", "Up to 8 eV, the mean ε₂ of the transitions between bands has a local peak of 5.6 at 5.6 eV. For light polarised along b, the ε₂ of the transitions between bands is already over 1 at 0.3 eV, the lowest energy that is looked at, so no onset is given. It is over 1 at the plasmon, so no clear window, in which it would stay under 1, opens there.", "At 633 nm, by axis, ε is −29 + 26i along a, −33 + 10i along b and −28 + 41i along c. Depending on the polarisation, it reflects 80% along a, 91% along b and 77% along c, a contrast of 14 points.", "Between 0.5 and 5 eV, a small sphere of it in water absorbs with its most prominent peak at 4.36 eV, where its cross-section for each volume is 237 μm² per μm³ and ε is −3.3 + 1.2i for the polarisation that absorbs most. The sphere's plasmon needs ε₁ near −3.5 and a small ε₂.", "From 0.41 eV to 1.34 eV, ε₁ is negative for one polarisation and positive for another, and that is the widest of several such stretches. But to count as hyperbolic it has to be larger in size than ε₂ in both, and no such range is 0.05 eV wide. Within that stretch it comes nearest at 1.04 eV, where ε is −31 + 70i along a, −99 + 44i along b and 34 + 62i along c.", "The remaining notes are on the crystal's structure and ground state.", "The crystal's relaxation moved far from the starting structure.", "Spin–orbit coupling takes the ground state's density of states at the Fermi level from 0.41 to 0.55 per eV per atom."]}, "run_times": {"this_property": ["r²SCAN+rVV10 single point with independent-particle optics (4 atoms, 420 k-points, 210-point k-mesh for the optics, 67 bands, k·p interpolation between the k-points): 97 s on 4 vCPUs (Intel Xeon)."]}}